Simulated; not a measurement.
{"formula": "TlSbS2", "space_group": "P-1", "property": "the gap in a hybrid whose share of exact exchange follows the crystal's screening", "method": {"name": "a dielectric-dependent hybrid, starting from the crystal as relaxed in r²SCAN+rVV10", "program": "dft", "run_in": "DD-r²SCANH with spin–orbit coupling", "in_general": "DD-r²SCANH is r²SCAN with a share 1/ε∞ of exact exchange at every range. Elements beyond Ni bring spin–orbit coupling, except beside some lanthanides. Zero-point motion, narrowing wide gaps by up to 1 eV, is omitted. Allowing for both, over 39 solids (Riemelmoser et al., 2026, Nat. Commun. 17, 8323) its mean error was 0.1 eV for gaps under 4.5 eV and 0.4 above. HSE06 rivals it only below 2 eV. The DFT code gives the permittivity and the levels, and our own scripts find the band edges among them.", "caveats": ["This hybrid has no fitted number, but its authors chose r²SCAN as its base by agreement with measured band gaps, and this crystal may have been among those compared."]}, "values": {"band_gap_by_DD-r²SCANH_in_eV": 1.97, "excess_of_the_least_direct_gap_over_the_band_gap_by_DD-r²SCANH_in_eV": 0, "electronic_permittivity_by_r²SCAN": 9.17}, "structure": {"cell": {"a": 6.148, "b": 6.319, "c": 11.78, "alpha": 101.37, "beta": 97.6, "gamma": 104.03}, "sites": [["Tl", "2i", 0.0606, 0.3087, 0.1613], ["Tl", "2i", 0.3987, 0.7169, 0.5841], ["Sb", "2i", 0.095, 0.2168, 0.6556], ["Sb", "2i", 0.468, 0.7854, 0.0939], ["S", "2i", 0.0877, 0.1824, 0.4058], ["S", "2i", 0.1271, 0.2134, 0.8803], ["S", "2i", 0.4863, 0.8125, 0.8613], ["S", "2i", 0.499, 0.7795, 0.3251]], "relaxed_in": "r²SCAN+rVV10", "starting_structure": "a measured one from the Crystallography Open Database"}, "notes_on_the_results": {"notes": ["The DFT code calculated the crystal as relaxed in r²SCAN+rVV10, with no atom moved, in the dielectric-dependent hybrid DD-r²SCANH, which here is r²SCAN with 10.9% exact exchange at every range.", "That share is the inverse of the electronic permittivity, which by perturbation theory in r²SCAN is 9.17, the mean of the principal values 7.77, 8.40 and 11.35.", "Band gap in DD-r²SCANH, with spin–orbit coupling: 1.97 eV, direct, at a point near k = (−0.44, 0.13, 0.18). Without the coupling the band gap is 2.02 eV. The change that the coupling makes was found on a coarser k-mesh. Here k is in the reciprocal axes of the conventional cell."]}, "run_times": {"this_calculation": ["r²SCAN DFPT permittivity and Born charges with their ground state (16 atoms, 40 k-points, further k-points of its own for the field's response): 91 s on 16 vCPUs (AMD EPYC).", "r²SCAN-based global hybrid single point with band energies (16 atoms, 50 k-points, bands at 11 k-points): 5.3 min on 32 vCPUs (Intel Xeon).", "r²SCAN-based global hybrid single point with band energies (16 atoms, 12 k-points, bands at 10 k-points): 3.0 min on 16 vCPUs (Intel Xeon).", "r²SCAN+SOC single point with band energies (16 atoms, 18 k-points, with a search for the band edges over many further k-points): 24 s on 16 vCPUs (AMD EPYC).", "r²SCAN-based global hybrid+SOC single point with band energies, 2 runs (16 atoms, 12 k-points): 7.1 min (bands at 1 k-point) and 9.4 min (bands at 4 k-points) on 32 vCPUs (Intel Xeon).", "Together these used 13 vCPU-hours."]}}